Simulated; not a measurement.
{"material": "amorphous Nb₂Sr₂O₇ on 4H-SiC", "family": "amorphous insulators on GaN and silicon carbide", "design": {"channel": "4H-SiC", "host": "Sr", "guest": "Nb", "share": 0.5, "nitrogen": 0}, "what": "one cell of amorphous Nb₂Sr₂O₇", "formula": "Nb18Sr18O63", "method": "Quenched from the melt with the learned potential PET-MAD, which also gave the vibrations, and relaxed with its cell in r²SCAN (our DFT code). The gap with vibrations is from one snapshot, so its difference from the gap at rest is noisy. A gap is at Γ. It passes over one filled level for every 20 anions, and up to as many empty ones that are spread over fewer than ten atoms. Our DFT code is version 0.2.0, and VASP is version 6.6.1, in our patched build r10. PET-MAD gives forces in two ways, as the gradient of its energy and by a quicker direct prediction, which needn't agree with it. This cell was quenched with the gradient, and the glasses in the method's own check against measurements with the direct forces. The optical permittivity is from r²SCAN in VASP.", "check_against_measurements": {"summary": "Barriers for holes were compared with 18 photoemission values from three groups, mostly of simple oxides on GaN. A change of insulator within one group's values was 0.63 eV off, against 1.03 eV for predicting no change, but among the metal oxides alone it was hardly better than predicting no change. Barriers for electrons failed the same check (1.6 eV off, no better than no change), and oxynitrides, the interface's own dipole and the other properties are unchecked.", "properties": {"barrier for holes": {"bar": "missed, with an error in a change of 0.63 eV, where 0.5 was allowed and predicting no change gives 1.03", "least_change_taken_as_resolved": "0.65 eV"}}, "failed": {"barrier for electrons": "an error in a change of 1.63 eV, against a bar of 0.50 and 1.60 for predicting no change"}}, "known_limit": "Against 12 measured cases on GaN and SiC, ten of this method's conduction edges were within about 0.8 eV, as often high as low. MgO's was about 3 eV too low, and that of an oxide of Al and Ti 1.5 eV too high. So a change in the barrier for electrons between insulators was no better than predicting none.", "caveats": ["By our own rule, a cell is partly crystallised if its cations' strongest Bragg peak is over half a perfect crystal's. Glassy ones have 0.15 to 0.4 of it, and some lie between.", "The hybrid's gaps of these glasses can miss those of real films by about 2 eV either way. Silica's is 9.9 eV against a measured 8.9 (Afanas'ev and Stesmans, 2000), and MgO's barriers on GaN are 2.3 eV for holes and 0.1 for electrons, against a measured 1.2 and 2.8 (Supardan and colleagues, 2019)."], "quench_ps": 13.8, "partly_crystallised": false, "density_g_cm3": 4.357, "optical_permittivity_zz": 3.402, "gap_ev": {"r2scan": 4.406, "hse06": 5.49, "dielectric_dependent_pbe0": 6.667, "dielectric_dependent_pbe0_with_vibrations": 5.93}, "cations": {"Nb": {"anions_around": 4.944, "median_bond_angstrom": 1.891}, "Sr": {"anions_around": 6.889, "median_bond_angstrom": 2.578}}, "largest_force_left_ev_angstrom": 0.048, "structure_from_learned_potential": {"lattice_angstrom": [[11.99, 0.0, 0.0], [0.0, 11.99, 0.0], [0.0, 0.0, 11.99]], "sites_fractional": [["O", 0.0697, 0.5404, 0.133], ["Sr", 0.6832, 0.178, 0.1485], ["O", 0.9136, 0.2136, 0.5104], ["O", 0.2903, 0.6353, 0.667], ["Sr", 0.2116, 0.3518, 0.3932], ["Sr", 0.0803, 0.6398, 0.5361], ["O", 0.1847, 0.1491, 0.8654], ["Sr", 0.8646, 0.4044, 0.4123], ["O", 0.4694, 0.1686, 0.2076], ["O", 0.6912, 0.8284, 0.6108], ["Nb", 0.4332, 0.691, 0.6445], ["O", 0.119, 0.0936, 0.5755], ["O", 0.9632, 0.49, 0.7947], ["O", 0.4184, 0.1077, 0.4551], ["O", 0.0829, 0.1375, 0.1253], ["Nb", 0.4729, 0.1643, 0.6014], ["Nb", 0.3171, 0.6633, 0.3843], ["Nb", 0.9515, 0.397, 0.679], ["O", 0.5857, 0.205, 0.7311], ["Nb", 0.4698, 0.0556, 0.3095], ["O", 0.3085, 0.6887, 0.2258], ["O", 0.8636, 0.0972, 0.2523], ["Sr", 0.6238, 0.4167, 0.6711], ["Nb", 0.5786, 0.3637, 0.3894], ["O", 0.6744, 0.7424, 0.0238], ["O", 0.4326, 0.0346, 0.6827], ["O", 0.0247, 0.7811, 0.2229], ["O", 0.4368, 0.3871, 0.3438], ["O", 0.2351, 0.775, 0.4448], ["Sr", 0.007, 0.2082, 0.9376], ["Sr", 0.2981, 0.1785, 0.0935], ["O", 0.3195, 0.3641, 0.0023], ["Nb", 0.3985, 0.6568, 0.088], ["O", 0.8554, 0.8978, 0.4501], ["O", 0.1074, 0.8338, 0.9505], ["O", 0.4537, 0.8399, 0.5726], ["O", 0.2671, 0.5853, 0.029], ["O", 0.6157, 0.0495, 0.5653], ["O", 0.3619, 0.9613, 0.2581], ["Sr", 0.2476, 0.7118, 0.855], ["Sr", 0.8474, 0.8927, 0.2336], ["Nb", 0.9862, 0.631, 0.2253], ["Nb", 0.5729, 0.9248, 0.643], ["O", 0.4207, 0.1555, 0.9149], ["O", 0.2273, 0.546, 0.4155], ["O", 0.2068, 0.3489, 0.1928], ["Sr", 0.7882, 0.0191, 0.831], ["O", 0.6941, 0.2853, 0.3167], ["Nb", 0.6789, 0.6595, 0.1475], ["Sr", 0.6862, 0.7169, 0.8112], ["O", 0.8145, 0.4116, 0.615], ["O", 0.444, 0.7613, 0.7828], ["O", 0.4847, 0.5792, 0.9725], ["O", 0.7005, 0.5052, 0.8585], ["O", 0.2465, 0.9146, 0.7824], ["O", 0.4484, 0.652, 0.4663], ["O", 0.9778, 0.5745, 0.3665], ["Sr", 0.8992, 0.49, 0.9935], ["Nb", 0.9691, 0.204, 0.2056], ["O", 0.6565, 0.1132, 0.9477], ["O", 0.8456, 0.6089, 0.1634], ["O", 0.8882, 0.2782, 0.094], ["Nb", 0.9801, 0.1324, 0.6187], ["O", 0.3767, 0.7903, 0.0235], ["O", 0.6588, 0.4876, 0.435], ["O", 0.6755, 0.5035, 0.0894], ["O", 0.5726, 0.2795, 0.5227], ["Nb", 0.8898, 0.8386, 0.591], ["Sr", 0.2945, 0.3101, 0.8148], ["O", 0.0427, 0.8365, 0.6006], ["O", 0.3624, 0.2616, 0.6316], ["O", 0.9236, 0.683, 0.9511], ["O", 0.8738, 0.0217, 0.6404], ["O", 0.6189, 0.0154, 0.2989], ["Sr", 0.2493, 0.9378, 0.5767], ["O", 0.9713, 0.2435, 0.7388], ["Nb", 0.5562, 0.2158, 0.8868], ["O", 0.5643, 0.6091, 0.6602], ["Sr", 0.4359, 0.9439, 0.8937], ["O", 0.8689, 0.6893, 0.5663], ["O", 0.7125, 0.7459, 0.2718], ["O", 0.5224, 0.6414, 0.1883], ["O", 0.8623, 0.9086, 0.018], ["O", 0.6125, 0.9269, 0.7937], ["Sr", 0.6714, 0.6869, 0.4639], ["Nb", 0.1638, 0.9949, 0.8856], ["Sr", 0.763, 0.0884, 0.4377], ["Nb", 0.1992, 0.4357, 0.0669], ["O", 0.5063, 0.3767, 0.8424], ["Nb", 0.9475, 0.8277, 0.9208], ["O", 0.014, 0.298, 0.3178], ["O", 0.6085, 0.3122, 0.0123], ["O", 0.0957, 0.3853, 0.964], ["O", 0.0038, 0.01, 0.8654], ["O", 0.8649, 0.8331, 0.7798], ["Nb", 0.5918, 0.4636, 0.9574], ["O", 0.2564, 0.9929, 0.0117], ["Sr", 0.2084, 0.863, 0.1581], ["O", 0.0533, 0.4314, 0.5695]]}, "structure_after_r2scan": {"lattice_angstrom": [[11.42, 0.421, -0.391], [0.421, 11.985, 0.411], [-0.391, 0.411, 11.899]], "sites_fractional": [["O", 0.065, 0.5427, 0.1266], ["Sr", 0.7032, 0.1462, 0.1428], ["O", 0.9046, 0.2391, 0.4927], ["O", 0.3082, 0.6486, 0.6599], ["Sr", 0.2379, 0.3771, 0.3503], ["Sr", 0.1365, 0.6414, 0.5243], ["O", 0.1368, 0.1631, 0.8485], ["Sr", 0.8719, 0.4021, 0.3666], ["O", 0.4679, 0.0937, 0.1803], ["O", 0.6936, 0.8006, 0.6311], ["Nb", 0.4524, 0.6954, 0.6284], ["O", 0.1441, 0.1653, 0.5968], ["O", 0.8591, 0.5299, 0.7949], ["O", 0.4486, 0.1002, 0.4317], ["O", 0.1202, 0.1098, 0.1556], ["Nb", 0.4845, 0.167, 0.5792], ["Nb", 0.3505, 0.7042, 0.3522], ["Nb", 0.9329, 0.4828, 0.6761], ["O", 0.5875, 0.2017, 0.72], ["Nb", 0.4907, 0.0072, 0.31], ["O", 0.2612, 0.7129, 0.1946], ["O", 0.9053, 0.0683, 0.2818], ["Sr", 0.6528, 0.4017, 0.6876], ["Nb", 0.5892, 0.3545, 0.3606], ["O", 0.6573, 0.6816, 0.0614], ["O", 0.4285, 0.0465, 0.6655], ["O", 0.0153, 0.7656, 0.2501], ["O", 0.4431, 0.3543, 0.2976], ["O", 0.2438, 0.7932, 0.4209], ["Sr", 0.9431, 0.2304, 0.9238], ["Sr", 0.3095, 0.1892, 0.06], ["O", 0.2692, 0.366, 0.9282], ["Nb", 0.3525, 0.6569, 0.0792], ["O", 0.8671, 0.8776, 0.4887], ["O", 0.093, 0.8442, 0.9704], ["O", 0.4452, 0.8589, 0.5642], ["O", 0.226, 0.5963, 0.9922], ["O", 0.6418, 0.0361, 0.5872], ["O", 0.4025, 0.8854, 0.2892], ["Sr", 0.2091, 0.7296, 0.8216], ["Sr", 0.8288, 0.8723, 0.2637], ["Nb", 0.0023, 0.6137, 0.2414], ["Nb", 0.5752, 0.9108, 0.6557], ["O", 0.4303, 0.1383, 0.8992], ["O", 0.2896, 0.5717, 0.3908], ["O", 0.2193, 0.3536, 0.1482], ["Sr", 0.7714, 0.0531, 0.7764], ["O", 0.7017, 0.2559, 0.3077], ["Nb", 0.648, 0.6211, 0.2019], ["Sr", 0.6928, 0.6927, 0.8365], ["O", 0.8201, 0.4669, 0.5589], ["O", 0.4852, 0.7753, 0.7592], ["O", 0.4457, 0.5333, 0.021], ["O", 0.6804, 0.4859, 0.9089], ["O", 0.2236, 0.9351, 0.7826], ["O", 0.4818, 0.6823, 0.4631], ["O", 0.0447, 0.5301, 0.3762], ["Sr", 0.8639, 0.5076, 0.0223], ["Nb", 0.9969, 0.1793, 0.2227], ["O", 0.7156, 0.1735, 0.9237], ["O", 0.8467, 0.5753, 0.2195], ["O", 0.8895, 0.2569, 0.1153], ["Nb", 0.9887, 0.1901, 0.6216], ["O", 0.3656, 0.7726, 0.9812], ["O", 0.6543, 0.496, 0.3579], ["O", 0.6624, 0.4591, 0.138], ["O", 0.5931, 0.2904, 0.5112], ["Nb", 0.9155, 0.8139, 0.6289], ["Sr", 0.2408, 0.3091, 0.7389], ["O", 0.0771, 0.8138, 0.6385], ["O", 0.3659, 0.2739, 0.5789], ["O", 0.8877, 0.706, 0.9679], ["O", 0.9226, 0.0556, 0.6412], ["O", 0.6536, 0.9885, 0.3118], ["Sr", 0.2457, 0.9633, 0.5776], ["O", 0.9362, 0.3086, 0.7188], ["Nb", 0.5553, 0.2217, 0.8771], ["O", 0.5808, 0.5911, 0.6625], ["Sr", 0.4287, 0.9386, 0.8863], ["O", 0.9172, 0.6587, 0.6084], ["O", 0.6961, 0.7253, 0.2977], ["O", 0.4762, 0.6433, 0.2137], ["O", 0.8459, 0.9187, 0.0569], ["O", 0.6209, 0.9308, 0.8076], ["Sr", 0.7032, 0.6505, 0.4932], ["Nb", 0.139, 0.0103, 0.8881], ["Sr", 0.7836, 0.0842, 0.4504], ["Nb", 0.1725, 0.4412, 0.0193], ["O", 0.51, 0.3726, 0.8385], ["Nb", 0.9266, 0.8505, 0.9498], ["O", 0.0496, 0.28, 0.3198], ["O", 0.5545, 0.2792, 0.0385], ["O", 0.031, 0.4025, 0.956], ["O", 0.9678, 0.0251, 0.8934], ["O", 0.8743, 0.8517, 0.7826], ["Nb", 0.5731, 0.4349, 0.0041], ["O", 0.2516, 0.0, 0.0068], ["Sr", 0.1706, 0.9005, 0.1748], ["O", 0.0958, 0.4776, 0.6624]]}, "run_times": ["r²SCAN and HSE06 on the channel's crystal in our DFT code (8 atoms): 8 s on 16 vCPUs (Intel Xeon).", "melt and quench of the insulator on the channel with PET-MAD, 10 runs (268 atoms): 671 to 1,529 s each on 16 vCPUs (AMD EPYC, Intel Xeon).", "r²SCAN relaxation of the stack in our DFT code, 10 runs (364 atoms): 271 to 565 s each on 16 vCPUs (AMD EPYC, Intel Xeon).", "melt, quench and vibrations of the glass with PET-MAD, on its energy's gradient, 6 runs (99 atoms): 1,878 to 2,005 s each on 4 vCPUs (Intel Xeon).", "r²SCAN relaxation of the glass in our DFT code, 6 runs (99 atoms): 214 to 676 s each on 16 vCPUs (AMD EPYC).", "levels of the glass in our DFT code, once with HSE06 and twice with dielectric-dependent PBE0, 6 runs (99 atoms): 211 to 441 s each on 16 vCPUs (AMD EPYC, Intel Xeon)."]}